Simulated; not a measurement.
{"formula": "Sr4RhO6", "space_group": "R-3c", "property": "orbital make-up of the electronic states", "method": {"name": "r²SCAN, with Löwdin's projections of the states", "program": "our DFT code", "known_error": "In our tests on 61 crystals, our DFT code and VASP agreed within 0.05 eV on a centre and 1 point on a share nine times in ten, but another choice of orbitals often changes a share by 10 to 60% of itself, and typically moves a centre by 0.1 eV, or by 0.3 for an early metal's d and 0.7 for a metal's p."}, "notes": ["Our DFT code projects the states on free atoms' orbitals, made orthogonal by Löwdin's method, and our own script averages over energy, so counts and shares are approximate.", "A shell's centre is the mean energy of the middle 80% of its filled states, over all its element's atoms, and its marks are the means around their 10% and 90% points. Its count includes its share of the bonds, so a formally empty shell has one too.", "What a shell has below the lowest energy that is counted, as in the 2s bands of N, O and F, is left out, so its count can be short.", "Energies are from the valence-band top, and states are counted down to −12 eV. A shell may have gaps between its marks, so its centre is a mean and needn't be a level. Weight in a distant band can pull a mark far out, and the centre too.", "The shares of the highest filled and the lowest empty state are means over any states that are degenerate with them. Those within 0.3 eV can differ, since a flatter band nearby can outweigh that state.", "The rest of the states lies in shells that aren't named, such as most elements' outer s, or in no orbital, as between the atoms. Most metals' empty p shells aren't projected on, so their neighbours' counts and shares take in part of that weight.", "The empty d shell of Sr is projected on for the shares, and not for the counts.", "The d shell of Sr is wide enough to take in part of the neighbours' states, so its weight in the filled states can be too high.", "The remaining notes are on the crystal's structure and ground state.", "r²SCAN can choose the wrong magnetic order, or give one to a crystal that really has none."], "caution": "The crystal's structure or ground state is in some doubt; see the notes after the results.", "structure": {"cell": {"a": 9.725, "c": 11.852}, "sites": [["Sr", "6a", 0, 0, 0.25], ["Sr", "18e", 0.3677, 0, 0.25], ["Rh", "6b", 0, 0, 0], ["O", "36f", 0.0267, 0.1842, 0.4009]], "relaxed_in": "r²SCAN", "starting_structure": "a calculated one from the Materials Project"}, "values": {"filled_shells": {"Rh 4d": {"electrons_per_atom": 7.0, "centre_eV": -3.36, "lower_mark_eV": -5.2, "upper_mark_eV": -0.3}, "O 2p": {"electrons_per_atom": 5.2, "centre_eV": -2.62, "lower_mark_eV": -4.7, "upper_mark_eV": -1.2}}, "shares_within_0.3_eV_of_the_valence_band_top_percent": {"Rh 4d": 49, "O 2p": 44, "Sr 4d": 4, "the rest": 3}, "shares_within_0.3_eV_of_the_conduction_band_bottom_percent": {"Rh 4d": 56, "O 2p": 38, "Sr 4d": 4, "the rest": 2}, "shares_of_the_highest_filled_state_percent": {"O 2p": 49, "Rh 4d": 47, "Sr 4d": 2, "the rest": 3}, "shares_of_the_lowest_empty_state_percent": {"Rh 4d": 61, "O 2p": 31, "Sr 4d": 6, "the rest": 2}, "other_spins_edge_below_the_valence_band_top_eV": 0.19, "other_spins_edge_above_the_conduction_band_bottom_eV": 2.21, "top_and_bottom_have_opposite_spins": false}, "ground_state": {"method": "r²SCAN", "program": "our DFT code", "energy_above_hull_meV_per_atom": 0, "magnetic_order": "ferromagnetic", "kind_of_order_is_decided_in_this_method": false}, "notes_on_the_results": {"notes": ["The remaining notes are on the crystal's structure and ground state.", "The magnetic order is undecided, since the lowest states are too close to rank with confidence.", "A distortion to a lower symmetry strains the crystal by up to 0.8% and shifts atoms by up to 0.04 Å, which is averaged out in the structure that is given.", "Without a U, the gap in r²SCAN of a compound with moments on an open d shell can be several times too narrow.", "The ground state leaves out spin–orbit coupling, which is strong on Rh, and can change or remove the moments, and with them the order and any gap."]}, "run_times": {"this_property": ["Our DFT code, r²SCAN single point with density of states, 2 runs (22 atoms, 5×5×5 k-mesh, 8×8×8 k-mesh for the density of states, spin-polarised): 83 s to 1.8 min each on 16 vCPUs (AMD EPYC).", "Of these, the runs added for the analysis of the shells used 22 vCPU-minutes.", "Of these, the runs added for the analysis of the band edges used 28 vCPU-minutes."]}}